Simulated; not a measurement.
{"formula": "MgHf(SO4)3", "space_group": "R3c", "property": "relaxed structure and formation energy", "method": {"name": "r²SCAN", "program": "dft", "known_error": "On oxides and halides in our tests, it missed measured formation enthalpies by 0.07 eV per atom and volumes by 1% on average. Its competing phases and elements may have used any of our builds. Put on one zero, their energies agreed within 0.13 meV per atom in nine of ten, but about one magnetic run in fifty ended in another state."}, "notes": ["A learned potential took the relaxation's first steps, and DFT finished it. No distortion of lower symmetry was looked for, except any that an order of spins or orbitals brings, so the crystal may be unstable against one.", "The values with spin–orbit coupling rest on a further run, with no atom moved. All the others leave it out.", "The hull is built from a list of measured and predicted phases of these elements, in the same method. Most of those were relaxed by a learned potential and then loosely by DFT, which in a few left the potential's cell as it was.", "In our tests the cohesive energies of 22 transition metals missed by 0.4 eV per atom on average, and a compound carries its elements' errors in proportion.", "A label such as O1 counts that element's sites, in the structure's order.", "Our list of phases has no other structure of this formula, so none was compared.", "The relaxed crystal is itself among the listed phases, one from the Materials Project.", "The gap in r²SCAN is typically 20 to 30% too narrow, by our tests."], "values": {"formation_energy_eV_per_atom": -2.108, "energy_above_hull_meV_per_atom": 0, "cohesive_energy_eV_per_atom": 5.11, "band_gap_eV": 5.48, "gap_is_direct": true, "least_direct_gap_eV": 5.48, "density_g_per_cm3": 3.31, "volume_Å3_per_atom": 14.49, "magnetic_order": "none", "formation_energy_with_spin_orbit_eV_per_atom": -2.107, "band_gap_with_spin_orbit_eV": 5.4, "least_direct_gap_with_spin_orbit_eV": 5.4, "dimensions_of_bonding": 3, "is_polar": true, "nearest_neighbours_Å": {"S–O": 1.44, "Mg–O": 2.04, "Hf–O": 2.05}, "neighbours": {"Mg": "6 O (3 at 2.04 and 3 at 2.05 Å) [MgO₆ octahedron]", "Hf": "6 O (3 at 2.05 and 3 at 2.07 Å) [HfO₆ octahedron]", "S": "4 O (2 at 1.44 and 2 at 1.50 Å)", "O1 and O3": "1 S at 1.50 Å and 1 Hf at 2.05 to 2.07 Å (S–O–Hf 151 to 155°)", "O2 and O4": "1 S at 1.44 Å and 1 Mg at 2.04 to 2.05 Å"}, "lowest_mixture_of_other_formulas": [{"formula": "Hf(SO4)2", "space_group": "Pnma", "share_of_atoms": 0.647, "formation_energy_eV_per_atom": -2.056, "structure_is_by_analogy": true}, {"formula": "MgSO4", "space_group": "Cmcm", "share_of_atoms": 0.353, "formation_energy_eV_per_atom": -2.123, "structure_is_from": "the Materials Project"}], "energy_above_that_mixture_meV_per_atom": -29}, "structure": {"cell": {"a": 8.717, "c": 22.46}, "sites": [["Mg", "6a", 0, 0, -0.0011], ["Hf", "6a", 0, 0, 0.2108], ["S", "18b", 0.0083, 0.2911, 0.1027], ["O", "18b", 0.0287, 0.206, 0.7625], ["O", "18b", 0.031, 0.2067, 0.0508], ["O", "18b", 0.1567, 0.4627, 0.8233], ["O", "18b", 0.1581, 0.4649, 0.1128]], "relaxed_in": "r²SCAN", "before_relaxation": {"source": "a calculated one from the Materials Project", "space_group": "R3c", "cell": {"a": 8.771, "c": 22.528}, "sites": [["Mg", "6a", 0, 0, 0], ["Hf", "6a", 0, 0, 0.209], ["S", "18b", 0.0059, 0.293, 0.1026], ["O", "18b", 0.026, 0.2016, 0.7622], ["O", "18b", 0.0293, 0.2084, 0.0508], ["O", "18b", 0.1563, 0.4576, 0.8235], ["O", "18b", 0.1562, 0.4665, 0.113]]}}, "notes_on_the_results": {"notes": ["Through its 6 O, Mg shares corners with 6 S. Through its 6 O, Hf shares corners with 6 S. Through its 4 O, S shares corners with 2 Mg and 2 Hf.", "The formation energy is relative to hcp Mg, hcp Hf, orthorhombic S₈ and O₂ molecules.", "No moments survive from a start with parallel spins.", "The band gap is direct, at Γ. The conduction bands are as low at the zone-boundary point k = (0, 0.5, 1), to within 0.01 eV. Here k is in the reciprocal axes of the conventional cell."]}, "run_times": {"relaxation_and_ground_state": ["The learned potential PET-MAD, first guess at the structure, which DFT may not use (34 atoms): 17 s on 4 vCPUs (AMD EPYC).", "r²SCAN single point, 2 runs (34 atoms): 16 s (16 k-points) and 40 s (25 k-points, spin-polarised) on 4 vCPUs (AMD EPYC).", "r²SCAN single point (34 atoms, 108 k-points): 18 s on 16 vCPUs (AMD EPYC).", "r²SCAN relaxation (34 atoms, 25 k-points, 5 steps): 15 s on 16 vCPUs (AMD EPYC).", "r²SCAN single point with band energies, 2 runs (34 atoms, 25 k-points): 17 s (bands at 19 k-points) and 24 s (bands at 35 k-points) on 16 vCPUs (AMD EPYC).", "r²SCAN+SOC single point with band energies (34 atoms, 16 k-points, bands at 9 k-points): 31 s on 16 vCPUs (AMD EPYC).", "Together these used 33 vCPU-minutes."]}}